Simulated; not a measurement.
{"formula": "Ag2HgSnSeS3", "space_group": "Cm", "property": "infrared spectrum", "method": {"name": "r²SCAN+rVV10, from the harmonic vibrations at Γ and the Born charges, with the response to a field in r²SCAN", "program": "dft", "known_error": "In our tests of r²SCAN on 200 measured infrared and Raman lines of 41 crystals, half of the frequencies were within 1.6% and nine in ten within 7%, soft ones worst, but no intensity was compared with a measurement."}, "notes": ["By symmetry, the optical modes are 12A′ + 9A″, seen in both Raman and infrared spectra.", "The lines are at their harmonic, transverse frequencies. Stability away from Γ wasn't calculated. Only some are described one by one, mostly the strongest. Intensities are areas, averaged over directions and for a mole of the formula as it's written. A relative one has the largest as 100. Brackets give the direction of the field that is absorbed. Only the main shares of the kinetic energy are given. A line with no motion named may still stretch bonds.", "The remaining notes are on the crystal's structure and ground state.", "The ground state's two gaps alone don't show whether spin–orbit coupling has inverted the bands.", "r²SCAN+rVV10 puts Cu's and Ag's filled d levels too high, so such a compound's gap is typically 0.6 to 1.1 eV too narrow, and can close."], "caution": "Some of these results are doubtful; see the notes after them.", "values": {"infrared_active_lines": 21, "strongest_line_cm-1": null}, "structure": {"cell": {"a": 8.246, "b": 8.095, "c": 7.248, "beta": 124.23}, "sites": [["Ag", "4b", 0, 0.2254, 0], ["Hg", "2a", 0.466, 0, 0.4846], ["Sn", "2a", 0.9735, 0, 0.4836], ["Se", "2a", 0.3462, 0, 0.7523], ["S", "2a", 0.8483, 0, 0.7147], ["S", "4b", 0.3643, 0.2616, 0.2386]], "relaxed_in": "r²SCAN+rVV10", "starting_structure": "a calculated one from the Open Quantum Materials Database"}, "ground_state": {"method": "r²SCAN+rVV10", "program": "dft", "energy_above_hull_meV_per_atom": 31, "magnetic_order": "none"}, "notes_on_the_results": {"notes": ["In r²SCAN+rVV10 the least direct gap is only 0.19 eV, which is too small for us to rely on the response to a field. So the spectrum's numbers are only as calculated, and none but the number of lines counts as a value.", "Of the other modes, the infrared spectrum allows those at 22, 37, 39, 53, 57, 98, 118, 143, 222, 257 and 261 cm⁻¹.", "The Born charges, as means over directions and each element's atoms, are 1.22 for Ag, 2.75 for Hg, 3.13 for Sn, −1.81 for Se and −2.17 for S.", "The lowest frequency is too near zero to tell whether the crystal would distort, since for such a vibration a real one under 20 cm⁻¹ can't be told from an imaginary one.", "The highest longitudinal wave lies at 351 cm⁻¹.", "Spin–orbit coupling may invert the bands, and these values, which leave it out, could then be far off."]}, "run_times": {"this_property": ["r²SCAN+rVV10 finite-difference Γ-point phonons with their ground state, 2 runs (8 atoms): 9.8 min (200 k-points) and 21 min (800 k-points) on 16 vCPUs (Intel Xeon).", "r²SCAN DFPT permittivity and Born charges with their ground state (8 atoms, 200 k-points, 9,600-point k-mesh for the field's response in a reduced basis): 2.3 h on 32 vCPUs (Intel Xeon).", "Together these used 81 vCPU-hours."]}}